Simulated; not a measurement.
{"formula": "Li8SiO6", "space_group": "P6_3cm", "property": "band gap under pressure", "method": {"name": "r²SCAN, from cells of slightly less and more volume with the shape and atoms relaxed, at 0 K", "program": "dft", "known_error": "In our tests of r²SCAN on nine mostly stiff crystals without moments, the gap's dE/d ln V was on average 1.0 eV from the measured one and its dE/dP 7 meV per GPa, though a soft crystal's error per GPa can be many times that."}, "notes": ["The remaining notes are on the crystal's structure and ground state.", "The gap in r²SCAN is typically 20 to 30% too narrow, by our tests."], "structure": {"cell": {"a": 5.389, "c": 10.572}, "sites": [["Li", "4b", "1/3", "2/3", 0], ["Li", "6c", 0.3087, 0, 0.1416], ["Li", "6c", 0.3931, 0, 0.7822], ["Si", "2a", 0, 0, 0.4122], ["O", "2a", 0, 0, 0.2545], ["O", "4b", "1/3", "2/3", 0.1921], ["O", "6c", 0.2887, 0, 0.9587]], "relaxed_in": "r²SCAN", "starting_structure": "a measured one from the Crystallography Open Database"}, "values": {"gap_slope_with_pressure_meV_per_GPa": 60.0, "gap_slope_with_log_volume_eV": -5.07, "least_direct_gap_slope_with_log_volume_eV": -5.07, "hydrostatic_bulk_modulus_GPa": 84.6}, "ground_state": {"method": "r²SCAN", "program": "dft", "energy_above_hull_meV_per_atom": 0, "band_gap_eV": 5.4, "magnetic_order": "none"}, "notes_on_the_results": {"notes": ["With 2% less and more volume (steps of 0.02 in ln V), and the shape and atoms relaxed, the pressure changes by +1.77 and −1.62 GPa, which is a bulk modulus of 84.6 GPa. Each 1% of volume changes a by 0.34% and c by 0.33%.", "The r²SCAN gap changes by +102 meV when squeezed and by −101 meV when stretched, so dE/d ln V is −5.07 eV and dE/dP is 60.0 meV per GPa.", "The gap stays direct, so the least direct gap has nearly the same slope."]}, "run_times": {"this_property": ["r²SCAN relaxation in a fixed cell, 5 runs (30 atoms, 196 k-points): from 11 s (1 step) to 26 s (5 steps) on 16 vCPUs (AMD EPYC), summing to 94 s.", "r²SCAN single point with band energies, 3 runs (30 atoms, 75 k-points): from 8 s (bands at 26 k-points) to 9 s (bands at 34 k-points) on 16 vCPUs (AMD EPYC), summing to 25 s.", "Together these used 32 vCPU-minutes."]}}